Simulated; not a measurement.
{"step": "CH3OH* → CH3* + OH*", "covered_by": "PhEt*, 2 in the cell, or 1.2 a nm²", "abbreviations": {"PhEt": "ethylbenzene, C8H10"}, "face": "Mo(321)", "about": "Part of a network of reactions for the thermal atomic layer deposition of Mo on itself. The slab was cut from the crystal at rev-vdW-DF2's lattice (a = 3.149 Å), and is 8.2 Å thick, with its lowest 45% of atoms held. It has narrow (110) terraces, between close-packed steps. In rev-vdW-DF2's tests of this slab with Cl, CO and an adatom, a finer k-mesh than the energies' moved an energy of adsorption by up to 0.02 eV (0.9%), a wider cell (where the site was the same) by 0.010 eV (0.5%), and more held layers by 0.007 eV (0.4%), where the percentages are of those energies' mean size.", "method": "Plane-wave PAW DFT in our DFT code. rev-vdW-DF2 made the structures and vibrations, from starts that learned potentials proposed, and r²SCAN+rVV10, optB88-vdW and RPBE are single points on those structures. optB88-vdW is close kin to rev-vdW-DF2, so their agreement shows little. RPBE has no dispersion, so it binds large fragments too weakly, to the slab and to each other. A star marks what is adsorbed. Energies are electronic, with no zero-point energy unless they say so. PET-MAD ran with D3 dispersion. The slab is Mo99, with its lowest 45 atoms held, in a cell of 1.67 nm² by 27.5 Å, with a dipole correction. Its k-mesh is 2×2 shifted for structures and 2×2 shifted for energies, which are extrapolated from a Gaussian smearing of 0.2 eV. Each energy had a search for lower electronic states. rev-vdW-DF2's also tested for a magnet, and the other methods have spin only where it found one. In a bond or a structure the slab's atoms are marked (s) and the layer's (l), and z is from the slab's highest atom under the layer alone. Atoms count as bonded within 1.22 times the sum of their covalent radii plus 0.1 Å, and hollows of different stacking aren't told apart. Wavenumbers are with the slab held still, so by the reduced mass the stretch of a bond to one of its atoms is too low, by up to about half where that atom is much the lighter. The layer is held still too, so the stretch of a heavy atom's bond to one of its light atoms can be several times too low. The layer's copies are spectators, and whatever the equation names is added to them. Every structure has that same count, which stay whole on the slab but are arranged anew, and its energy is taken against the layer alone, as its own search arranged it, which needn't be the lowest way. What is added can squeeze the spectators into the rest of a small cell, which can cost more than on a wide face at this coverage. Only a metal atom that is added, bare or in a complex, may bond to spectators, and not if one of its ligands is their like. Any other bond to one counts as another species, and so as another step. Whether such a layer would form, or last at a process's temperature, isn't tested here. Each reactant and product is at its lowest found, in a cell of its own with the whole layer.", "the_layer_alone_in_rev-vdW-DF2": {"copies_by_their_bonds": {"C to 1 Mo (×2); C to 2 Mo (×4)": 1, "C to 1 Mo (×3); C to 2 Mo (×4); H to 1 Mo": 1}}, "search": "The learned potential PET-MAD began 18 scans and 40 guesses with the bonds half made, tried tops in 112 further arrangements of the spectators, and refined the lowest. DFT tried 3 of its lowest paths, and a lower one may exist. Moves between sites, of the spectators too, are taken to be faster than the step.", "known_errors": ["Against 15 barriers of small molecules on Ru, Rh, Ir and NiAl, derived from measurements (three are those of functionals that match molecular beams, one of them RPBE), the mean absolute error was 0.41 eV (46% of the mean size) in rev-vdW-DF2, 0.50 (55%) in r²SCAN+rVV10, 0.35 (39%) in optB88-vdW and 0.16 (18%) in RPBE. On average rev-vdW-DF2 put the 7 from the gas 0.56 eV (77%) too low, the 5 splittings on the surface 0.29 eV (31%) too low and the 3 recombinations 0.28 eV (22%) too high. In rev-vdW-DF2, 29 differences between them of over 0.2 eV (0.87 on average) were 58% off, and 86% had the right sign. So rev-vdW-DF2 missed our pass mark (0.2 eV and 25%, with differences under 50% off and 85% right in sign). RPBE met it. Trends between faces are barely tested. No measured case had a halogen, a precursor or a large ligand, or was on Mo or a silicide.", "That check is of clean faces. Among spectators only two values were checked, water's binding among O on Ru and CO's barrier to burning among O on Rh (with 0.44 of a layer, against the measured 0.5), and the mean absolute error was 0.18 eV (20% of the mean size) in rev-vdW-DF2, 0.33 (37%) in r²SCAN+rVV10, 0.18 (21%) in optB88-vdW and 0.27 (30%) in RPBE. These are too few for a pass.", "A lower arrangement may exist. A fragment that is no step's reactant has seldom had such a start.", "Of 161 random states and tops on covered faces, a search twice as long from another seed found one lower by over 0.1 eV for 29 (18%), by 1.12 eV at most, and only a higher one for 25. It found one for 1 of the 2 that had none.", "In 14 random cases with no spin in the narrower cells, VASP's r²SCAN+rVV10 gave the saddles' heights over their two ends within 0.008 eV of this program's on average (1.0% of their mean size), and 0.04 eV at worst."], "outcome": "The top is a saddle that was converged on DFT's forces, with a negative curvature along its mode. DFT relaxations from its two sides gave the structures before and after it. Those could stop at 0.05 eV/Å, so either may be a shelf and no true minimum.", "top_above_the_reactants_eV": {"covered": {"rev-vdW-DF2": 0.78, "r²SCAN+rVV10": 0.8, "optB88-vdW": 0.77, "RPBE": 0.9, "range": "0.13 eV, 16% of their mean size (0.03 eV without RPBE)"}, "clean": {"rev-vdW-DF2": 0.79, "r²SCAN+rVV10": 0.77, "optB88-vdW": 0.72, "RPBE": 0.74}}, "top_above_the_free_molecule_eV": {"covered": {"rev-vdW-DF2": -0.14, "r²SCAN+rVV10": -0.22, "optB88-vdW": -0.18, "RPBE": 0.7, "range": "0.92 eV, 297% of their mean size (0.08 eV without RPBE)", "signs": "differ, but only by RPBE's"}, "clean": {"rev-vdW-DF2": -0.25, "r²SCAN+rVV10": -0.43, "optB88-vdW": -0.32, "RPBE": 0.29}}, "top_above_the_products_eV": {"covered": {"rev-vdW-DF2": 3.15, "r²SCAN+rVV10": 3.46, "optB88-vdW": 3.15, "RPBE": 3.34, "range": "0.31 eV, 9% of their mean size (0.31 eV without RPBE)"}, "clean": {"rev-vdW-DF2": 3.09, "r²SCAN+rVV10": 3.31, "optB88-vdW": 3.03, "RPBE": 3.0}}, "reaction_energy_eV": {"covered": {"rev-vdW-DF2": -2.37, "r²SCAN+rVV10": -2.66, "optB88-vdW": -2.38, "RPBE": -2.45, "range": "0.29 eV, 12% of their mean size (0.29 eV without RPBE)", "signs": "agree"}, "clean": {"rev-vdW-DF2": -2.3, "r²SCAN+rVV10": -2.55, "optB88-vdW": -2.31, "RPBE": -2.26}}, "rise_of_the_top_from_the_clean_face_eV": {"rev-vdW-DF2": 0.11, "r²SCAN+rVV10": 0.21, "optB88-vdW": 0.14, "RPBE": 0.41, "range": "0.30 eV, 138% of their mean size (0.10 eV without RPBE)", "signs": "agree"}, "rates": {"about": "By transition-state theory, at kT/h over the highest in free energy of the top and the two sides, with no tunnelling, diffusion or count of equivalent paths. Where two fragments meet, a constant is per site, and is to be multiplied by both coverages. The adsorbate's atoms vibrate harmonically on a rigid slab, with imaginary modes and those under 50 cm⁻¹ raised to that, which understates the entropy of what is loosely bound. They leave out the layer's own vibrations and the entropy of its arrangements.", "°C": [200, 300, 400], "forward": {"rev-vdW-DF2_zero_point_change_to_the_top_eV": -0.14, "rev-vdW-DF2_prefactor_over_the_top_at_300_°C_per_s": "2.4e+12", "log10_rate_constant_per_s": {"rev-vdW-DF2": [5.5, 6.8, 7.7], "r²SCAN+rVV10": [5.3, 6.6, 7.5], "optB88-vdW": [5.5, 6.8, 7.7], "RPBE": [4.3, 5.7, 6.8], "range": [1.2, 1.1, 0.9], "range_without_RPBE": [0.2, 0.2, 0.2]}}, "backward": {"rev-vdW-DF2_zero_point_change_to_the_top_eV": 0.0, "rev-vdW-DF2_prefactor_over_the_top_at_300_°C_per_s": "6.0e+12", "log10_rate_constant_per_s": {"rev-vdW-DF2": [-20.8, -14.9, -10.8], "r²SCAN+rVV10": [-24.1, -17.6, -13.1], "optB88-vdW": [-20.8, -14.9, -10.8], "RPBE": [-22.8, -16.6, -12.2], "range": [3.3, 2.7, 2.3], "range_without_RPBE": [3.3, 2.7, 2.3]}}, "from_the_gas": {"about": "Of an ideal gas that is trapped at every collision, and then either leaves or takes this step, on 15 sites a nm². It assumes a free way to where the path begins, which may be a ready hole in the layer, so the real chance may be orders of magnitude lower.", "collisions_per_site_and_s_at_10_Pa": [14000.0, 13000.0, 12000.0], "log10_chance_per_collision_if_the_way_in_is_free": {"rev-vdW-DF2": [-1.5, -1.7, -1.9], "r²SCAN+rVV10": [-0.7, -1.1, -1.3], "optB88-vdW": [-1.1, -1.4, -1.6], "RPBE": [-10.4, -9.1, -8.2], "range": [9.7, 8.0, 6.9], "range_without_RPBE": [0.8, 0.6, 0.6]}}}, "in_rev-vdW-DF2": {"apart": {"CH3OH*": "O to 1 Mo", "CH3*": "C to 2 Mo", "OH*": "O to 2 Mo"}, "along_the_path": {"before": {"eV_against_the_top_on_the_structures_mesh": -0.61, "parting_C1–O5_Å": 1.45, "bonded": "O to 1 Mo"}, "top": {"eV_against_the_top_on_the_structures_mesh": 0.0, "parting_C1–O5_Å": 1.83, "bonded": "C to 1 Mo; H to 1 Mo (×2); O to 1 Mo"}, "after": {"eV_against_the_top_on_the_structures_mesh": -2.91, "parting_C1–O5_Å": 2.87, "bonded": "C to 2 Mo; O to 2 Mo"}}, "at_the_top": {"bonds_to_the_slab_Å": {"C1–Mo(s)": [2.28], "H2–Mo(s)": [2.07], "H3–Mo(s)": [2.14], "O5–Mo(s)": [2.12]}, "own_bonds_Å": {"C1–H2": 1.13, "C1–H3": 1.12, "C1–H4": 1.09, "O5–H6": 0.98}, "bader_charge_e": -0.38, "bader_charges_e": {"C1": -0.08, "H2": 0.04, "H3": 0.05, "H4": 0.08, "O5": -0.99, "H6": 0.54}, "work_function_eV": {"the_layer_alone": 3.6, "with_it": 3.56}, "wavenumbers_cm-1": "526i 80 129 147 306 341 364 457 628 669 848 1004 1409 1474 2637 2809 3069 3549", "to_the_nearest_spectators_Å": ["H6–H(l) 2.30", "H2–H(l) 2.41"], "structure_Å": "C1 0.00 0.00 2.16; H2 -0.87 0.47 1.61; H3 0.23 -1.08 1.96; H4 -0.15 0.14 3.23; O5 1.59 0.90 2.03; H6 1.36 1.81 2.30; Mo(s) -0.13 -0.50 -0.06; Mo(s) 2.26 0.88 0.02; H(l) 1.52 3.97 1.52; H(l) -3.26 0.38 1.90"}}, "notes": ["Some of the clean face's values are from a cell of another width."], "doubts": ["The barrier to getting through the layer from the gas has no estimate here, and may be what limits this step."], "run_times": ["a search for a fragment's layers with the learned potential PET-MAD (225 atoms): 5,498 s on 16 vCPUs (AMD EPYC).", "anneals by molecular dynamics, and relaxations with a learned potential, and not DFT (135 atoms): 91 s on one shared H100.", "relaxations with a learned potential, and not DFT (135 atoms): 1 s on one shared H100.", "rev-vdW-DF2 relaxation of a slab in our DFT code, 4 runs (135 atoms): 321 to 758 s each on 16 vCPUs (AMD EPYC, Intel Xeon).", "rev-vdW-DF2 single point on a slab in our DFT code, with a search for lower electronic states, 3 runs (135 to 141 atoms): 79 to 937 s each on 16 vCPUs (AMD EPYC, Intel Xeon).", "a search for a fragment's poses with the learned potential PET-MAD (105 atoms): 168 s on 16 vCPUs (Intel Xeon).", "a search for a step's saddles with the learned potential PET-MAD, 2 runs (105 to 141 atoms): 1,887 to 3,303 s each on 16 vCPUs (AMD EPYC, Intel Xeon).", "a search for a fragment's poses among spectators with the learned potential PET-MAD (141 atoms): 516 s on 16 vCPUs (Intel Xeon).", "rev-vdW-DF2 search for a saddle and its ends in our DFT code, with the learned potential PET-MAD choosing the steps (141 atoms): 3,583 s on 16 vCPUs (AMD EPYC).", "r²SCAN+rVV10 single point on a slab in our DFT code, with a search for lower electronic states, 2 runs (135 to 141 atoms): 502 to 652 s each on 16 vCPUs (AMD EPYC, Intel Xeon).", "optB88-vdW single point on a slab in our DFT code, with a search for lower electronic states, 2 runs (135 to 141 atoms): 80 to 86 s each on 16 vCPUs (AMD EPYC).", "RPBE single point on a slab in our DFT code, with a search for lower electronic states, 2 runs (135 to 141 atoms): 60 to 133 s each on 16 vCPUs (AMD EPYC, Intel Xeon).", "rev-vdW-DF2 force constants of an adsorbate by finite differences in our DFT code (141 atoms): 1,283 s on 16 vCPUs (AMD EPYC)."]}